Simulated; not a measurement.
{"formula": "Y2Pd9Zn", "space_group": "P4/mmm", "property": "electric field gradients and quadrupole couplings", "method": {"name": "r²SCAN", "program": "our DFT code", "known_error": "In our tests on 74 crystals, 83 quadrupole couplings of various elements lay typically 10% from the measured ones, and within 25% four times in five, though small ones can be far off."}, "notes": ["The gradients are for atoms at rest. Vzz is the tensor's principal value of largest size. A coupling is the size of eQVzz/h, for the isotope's tabulated quadrupole moment Q (Stone, IAEA, INDC(NDS)-0833, 2021). A site's number counts its element's sites in the structure's order.", "At Pd1, Pd2, Pd3 and Pd4, a coarser mesh of k-points may change the gradient by up to a quarter, or by 0.04 × 10²¹ V/m² where it is small."], "caution": "Some of these results are doubtful; see the notes after them.", "values": {"sites": {"Y": {"Vzz_1e21_V_per_m2": null}, "Pd1": {"Vzz_1e21_V_per_m2": 0.29, "asymmetry": 0.0, "isotope": "105Pd", "quadrupole_coupling_size_MHz": 4.59, "highest_NQR_line_MHz": 1.38}, "Pd2": {"Vzz_1e21_V_per_m2": -10.1, "asymmetry": 0.29, "isotope": "105Pd", "quadrupole_coupling_size_MHz": 162, "highest_NQR_line_MHz": 47.7}, "Pd3": {"Vzz_1e21_V_per_m2": -11.3, "asymmetry": 0.0, "isotope": "105Pd", "quadrupole_coupling_size_MHz": 181, "highest_NQR_line_MHz": 54.3}, "Pd4": {"Vzz_1e21_V_per_m2": -5.16, "asymmetry": 0.23, "isotope": "105Pd", "quadrupole_coupling_size_MHz": 82.3, "highest_NQR_line_MHz": 24.4}, "Zn": {"Vzz_1e21_V_per_m2": -0.42, "asymmetry": 0.0, "Vzz_axis": "along c", "isotope": "67Zn", "quadrupole_coupling_size_MHz": 1.25, "highest_NQR_line_MHz": 0.374}}}, "structure": {"cell": {"a": 4.064, "c": 11.856}, "sites": [["Y", "2g", 0, 0, 0.3241], ["Pd", "1c", 0.5, 0.5, 0], ["Pd", "2e", 0, 0.5, 0.5], ["Pd", "2h", 0.5, 0.5, 0.3279], ["Pd", "4i", 0, 0.5, 0.1516], ["Zn", "1a", 0, 0, 0]], "relaxed_in": "r²SCAN", "starting_structure": "a calculated one from the Alexandria database"}, "ground_state": {"method": "r²SCAN", "program": "our DFT code", "energy_above_hull_meV_per_atom": 27, "magnetic_order": "none"}, "notes_on_the_results": {"notes": ["In 10²¹ V/m², Vzz comes out as −0.23 (asymmetry 0.00) at Y. That isn't given as a value, since it changes much with the k-points.", "The gradient at Pd1, Pd2, Pd3 and Pd4 is what is left of large parts that cancel. In our repeats of gradients over 0.3 × 10²¹ V/m² that passed our other checks, our DFT code's and VASP's sizes differed by over a quarter at 3 of 36 sites of Pd and 12 of 55 of Pt."]}, "run_times": {"this_property": ["Our DFT code, r²SCAN single point with electric field gradients (12 atoms, 968 k-points): 11 s on 16 vCPUs (AMD EPYC).", "Our DFT code, r²SCAN single point with electric field gradients (12 atoms, 432 k-points): 37 s on 4 vCPUs (Intel Xeon).", "Together these used 5.4 vCPU-minutes."]}}